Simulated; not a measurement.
{"formula": "Sr3WO6", "space_group": "P2_1/c", "property": "point defect", "of": {"defect": "F on O's site", "site": ["O", "4e", 0.2697, 0.7371, 0.4355]}, "method": {"name": "r²SCAN supercell at one k-point, searched from several starting structures in PBEsol, relaxed in VASP, given its energies by single points in our DFT code, corrected for its size, and set against HSE06's band edges", "program": "VASP 6.6.1 for the supercells' structures, with our DFT code for their energies, our DFT code for the band edges and the permittivity, and pydefect 0.10.1 for the correction", "known_error": "Twenty donors' levels were 0.15 eV from measured ones on average, but the seven deeper than 0.1 eV were 0.4 off and the worst 1.4; formation energies were 0.5 eV off for Schottky and Frenkel pairs, nearly all in halides, and a like calculation of neutral oxygen vacancies was 0.8 eV off. All those tests but the oxygen vacancies' had VASP's energies for the supercells, and not our DFT code's. The cells weren't relaxed again in our DFT code, which would usually change the energies only slightly. A capture's relaxation and emission peak are more sensitive to that."}, "notes": ["Only the nearest neighbours are listed, so longer bonds may be left out. In such a compound of W, HSE06's gap may be too wide as well as too narrow, and the levels' depths err with it. The edges' error also passes into the formation energies of charged states, and of those with a shallow or localised carrier.", "The remaining notes are on the crystal's structure and ground state.", "In a wide-gap oxide of Ti, V, Nb, Ta, Mo or W, the gap in r²SCAN is typically 0 to 15% below the measured edge of absorption, by our tests."], "caution": "Some of these results are doubtful; see the notes after them.", "values": {"host_band_gap_eV": 4.53, "stable_charges": [1, 0], "further_charges_may_be_stable": true, "transition_levels": [{"charges": "+1/0", "above_valence_band_eV": 3.74, "below_conduction_band_eV": 0.78, "kind": "electron localised at the defect"}], "formation_energy_with_fermi_level_at_valence_band_top_eV": {"+1": -2.92, "0": 0.82}, "formation_energy_with_fermi_level_in_mid_gap_eV": -0.66, "growth_for_these_energies": {"favours_the_defect": "most", "chemical_potentials_from_elements_at_0_K_eV": {"F": -5.23, "O": -3.85}, "in_equilibrium_with": ["elemental W", "solid SrF₂ from the Materials Project"]}, "unpaired_electrons": {"+1": 0, "0": 1}, "capture_of_a_carrier": {"charge_before": 0, "captures": "hole", "zero_phonon_line_eV": 3.74, "relaxation_energy_eV": 0.97, "mean_phonon_energy_meV": 81, "huang_rhys_factor": 12.0, "classical_barrier_to_nonradiative_capture_eV": 1.99, "emission_peak_if_radiative_eV": 2.78, "emission_width_at_300_K_eV": 0.69}}, "structure": {"cell": {"a": 5.821, "b": 6.07, "c": 10.18, "beta": 124.89}, "sites": [["Sr", "2a", 0, 0, 0], ["Sr", "4e", 0.2314, 0.0519, 0.7454], ["W", "2d", 0.5, 0, 0.5], ["O", "4e", 0.1858, 0.1731, 0.4552], ["O", "4e", 0.2697, 0.7371, 0.4355], ["O", "4e", 0.385, 0.0467, 0.2828]], "relaxed_in": "r²SCAN", "starting_structure": "a calculated one from the Materials Project"}, "ground_state": {"method": "r²SCAN", "program": "our DFT code", "energy_above_hull_meV_per_atom": 6, "magnetic_order": "none"}, "notes_on_the_results": {"notes": ["Charges from +1 to −1 were calculated, in a supercell of 80 atoms whose images lie 11.6 Å apart. There, at one mean-value k-point, away from Γ, VASP relaxed eleven defect structures with PBEsol, and then, with r²SCAN, the best at each charge that the defect held. A relaxation stops, often at its first step in the second functional, once it is predicted to gain under 4 meV more in the first or 8 meV in the second, and that gain is counted. One that runs out of steps may have up to 50 meV left. The size correction (after Kumagai and Oba) uses a static permittivity of 18 to 25 by axis. Of three sites it is on the one that is lowest at a charge of +1, by 0.02 and 0.12 eV in PBEsol. Its other charges were started only there, and on another site its levels may differ.", "Aligned by the mean electrostatic potential, HSE06's valence-band top lies 0.74 eV below r²SCAN's, and its conduction-band bottom 0.38 eV above r²SCAN's, whose gap is 3.41 eV with the supercell's settings. These values leave out spin–orbit coupling, which narrows the ground state's gap by 0.05 eV. Unless it is said below, a deep level stays put while those edges move, so its depth changes by that edge's shift.", "The formation energies and levels are from single points in our DFT code with r²SCAN, at the same k-point, on the structures that VASP relaxed: the perfect cell's and the defect's at a charge of +1, and also as the trapped electron distorts it. The elements' energies are our DFT code's too, as the chemical potentials are. The structures, the spins, the orbitals that decide which states count and the relaxation that follows a capture are VASP's. So are r²SCAN's own gap and band edges above, and the energy by which the perfect crystal traps a carrier, which therefore compares only roughly with the energies here.", "At the level (+1/0) the electron is localised on a single W (one with 1 F and 5 O neighbours). Its energy is taken from the orbital that it fills, in the distorted cell with that orbital empty, since r²SCAN would spread it out, and moves with the conduction-band bottom from r²SCAN to HSE06. It isn't known whether the defect can turn negative, since no starting structure put a second electron into the first one's distortion.", "At a charge of +1, it has 1 W at 2.30 Å, 3 Sr at 2.45 to 2.80 Å and 4 O at 2.74 to 2.78 Å, where O had 1 W at 1.94 Å, 3 Sr at 2.48 to 2.72 Å and 4 O at 2.72 to 2.76 Å. At a charge of 0 the defect has the localised electron. 72% of its orbital is on one W. The W's 5 bonds to O, of 1.82 to 1.90 Å, lengthen by between 0.00 and 0.07 Å, and its bond to F, of 2.30 Å, lengthens by 0.04 Å.", "At a charge of 0 the defect can capture a hole from the valence-band top, which frees 3.74 eV. The atoms then move, by 2.1 amu^½ Å in mass-weighted distance, and give 0.97 eV to phonons, so the emission peaks at 2.78 eV. Of that relaxation, 0.36 eV is the correction for the cell's size, mostly for the ions' polarisation beyond it. The motion and its forces are only those within the cell. By the forces that set off that motion, the phonons' mean energy is 81 meV, and so the Huang–Rhys factor is 12. That makes the band 0.66 eV wide at half its height in the cold, and 0.69 eV at 300 K. The two states' parabolas cross 2.0 eV up, which is the classical barrier to capture without light. Any error in HSE06's gap passes into these energies. Stiff modes rule the phonons' mean energy, so the Huang–Rhys factor is a lower bound. The hole is taken from its band's edge, though by this method it first traps itself in this crystal, by 1.17 eV, which would lower the zero-phonon line by as much. In our tests in GaN, this method's emission peaks were 0.15 to 0.9 eV too low.", "At a charge of −1 the extra electrons spread widely from each of the search's usual starting structures that settled in PBEsol, whose conduction band lies too low. So three distorted starting structures were relaxed again at a k-point where that band lies 0.09 eV higher. None gave a settled structure with those electrons localised in the gap. A DX centre isn't ruled out.", "By this method an electron also traps itself in the perfect crystal, by 0.40 eV, so no more than the rest of its depth binds it to the defect.", "F₂ and O₂ are taken as no richer than at 1000 K and 1 bar, and all else is at 0 K. With the Fermi level less than 2.92 eV above the valence-band top its energy is below zero, so it would form until it had pushed the Fermi level back. The supercell's shape and volume were held, and the strain around this F reaches its images, so the formation energies may be too high or too low.", "The remaining notes are on the crystal's structure and ground state.", "The crystal lies 6 meV per atom above another structure of this formula, one from the Materials Project in space group P1."]}, "run_times": {"this_property": ["Our DFT code, r²SCAN single point (20 atoms, 36 k-points): 14 s on 4 vCPUs (AMD EPYC).", "Our DFT code, HSE06 single point with band energies (20 atoms, 24 k-points, bands at 5 k-points): 94 s on 16 vCPUs (AMD EPYC).", "Our DFT code, r²SCAN single point with band energies (20 atoms, 64 k-points, bands at 4 k-points): 21 s on 4 vCPUs (AMD EPYC).", "Our DFT code, r²SCAN DFPT Γ-point phonons, permittivity and Born charges with their ground state (20 atoms, 36 k-points, further k-points of its own for the field's response): 51 s on 16 vCPUs (AMD EPYC).", "pydefect, finite-size charge corrections, 14 runs: 2 to 3 s each on 4 vCPUs (AMD EPYC), summing to 32 s.", "Our DFT code, r²SCAN single point, 3 runs (80 atoms, 1 k-point): from 56 s (charged cell) to 58 s on 4 vCPUs (Intel Xeon), summing to 2.9 min.", "Our DFT code, r²SCAN single point with band energies (20 atoms, 64 k-points, bands at 14 k-points): 37 s on 4 vCPUs (Intel Xeon).", "Its runs, timed or not, include those on the perfect crystal, and any on an element, but not those behind its hull of competing phases."]}}